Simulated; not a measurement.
{"property": "migration barrier, by several methods", "host": "LaAlO3", "host_structure": "rhombohedral", "defect": "interstitial B", "charge": 3, "unpaired_electrons": 0, "definition": "The highest point of the lowest path that was found on which the guest can travel without end in at least one direction, counted from the defect's lowest form (a form is a relaxed local minimum), at a fixed charge and spin. As for diffusion in equilibrium, the path needn't pass through that form, though a guest that starts there has to get out of it first. The guest may take a host atom's site while that atom stays beside it (within 3.3 Å for the lowest form, unless the path has a lower one, and about 4.7 Å on the way, or 0.3 Å more in the larger cell). It leaves out the energy to form the defect, and any trapping at others. That path is r²SCAN's, for travel within the (0 0 1) plane. A rough first look in r²SCAN tried the charges +3, +1 and −1. This one was taken as the lowest of those over part of the gap. It needn't be the stable one at a given Fermi level.", "in_every_method": "The structures are r²SCAN's, in fixed supercells on the host's r²SCAN lattice, and the other methods' values are at those. A method shares the doubts of those that it builds on. There is no zero-point, thermal or spin–orbit term, and the two functionals have no added dispersion term. The values are for supercells with no spin polarisation, and a state with opposite moments on two parts of the defect can be lower. A charged cell has a uniform background, and no correction, which would nearly cancel in a barrier.", "check_against_measurements": "The only measured barriers of interstitials in oxides were of H, Li and He in TiO₂, SnO₂ and In₂O₃. The methods agreed far better with each other than with those. The search can miss a lower form or path, which no later method would mend, and a measured barrier can include trapping or be along a harder direction.", "methods": [{"method": "r²SCAN", "program": "dft", "how": "Plane-wave PAW DFT, on the host's r²SCAN lattice, with the supercell fixed and all atoms free. Forms were relaxed from many starts and joined by climbing-image elastic bands, in r²SCAN at 420 eV, in 80 sites with one mean-value k-point. The search then went on from its low forms and hops in 270 sites with the Γ point. In all it took 123 relaxations and 123 bands in r²SCAN. r²SCAN's barrier is from single points on the deciding structures, at 520 eV with one mean-value k-point. Those runs were made earlier, and aren't among the times below.", "known_error": "It missed 5 measured barriers in oxides by 0.42 eV on average (at worst 1.16 too low).", "barrier_eV": 1.64}, {"method": "HSE06", "program": "dft", "how": "r²SCAN's value, plus the change from r²SCAN to HSE06 in self-consistent single points, in 80 sites at 520 eV with one mean-value k-point.", "known_error": "It missed 5 measured barriers in oxides by 0.44 eV on average (at worst 1.17 too low).", "barrier_eV": 1.52}, {"method": "RPA+ on r²SCAN's orbitals", "program": "dft", "how": "r²SCAN's value, plus the change from r²SCAN to exact exchange with random-phase correlation and a local short-range correction, evaluated once on r²SCAN's orbitals. That is for the whole cell of 80 sites at 500 eV, without the cores' correlation, at the one k-point (½, ½, 0).", "known_error": "It missed 5 measured barriers in oxides by 0.47 eV on average (at worst 1.16 too low). Another k-point moved its change by up to 0.24 eV in a test with a small gap, and by 0.03 or less in four others.", "barrier_eV": 1.67, "each_run_with_its_scf": ["12.8 minutes on 32 vCPUs, with 19 GiB", "12.0 minutes on 32 vCPUs, with 19 GiB"]}, {"method": "RPA+ on HSE06's orbitals", "program": "dft", "how": "HSE06's value, plus the change from HSE06 to exact exchange with random-phase correlation and a local short-range correction, evaluated once on HSE06's orbitals. That is for the whole cell of 80 sites at 500 eV, without the cores' correlation, at the one k-point (½, ½, 0).", "known_error": "It missed 5 measured barriers in oxides by 0.47 eV on average (at worst 1.16 too low). Other k-points moved its change by up to 0.05 eV in five hops in Si and Ge.", "barrier_eV": 1.66, "each_run_with_its_scf": ["14.9 minutes on 32 vCPUs, with 28 GiB", "14.7 minutes on 32 vCPUs, with 28 GiB"]}, {"method": "CCSD(T) embedded in RPA+", "program": "dft", "how": "The value in RPA+ on HSE06's orbitals, plus the change when coupled cluster with singles, doubles and perturbative triples replaces it for 48 electrons on and around 1 B, 4 O, 3 Al and 2 La, in the same cell and at the same k-point. It keeps about 8 to 11 virtual natural orbitals for each occupied one, with an MP2 correction for more. The rest of the crystal stays in RPA+.", "known_error": "It missed 5 measured barriers in oxides by 0.46 eV on average (at worst 1.13 too low). A larger region or more virtual orbitals moved it by up to 0.03 eV in five simple closed-shell hops.", "barrier_eV": 1.69, "each_run_with_its_scf_and_rpa": ["33.0 minutes on 32 vCPUs, with 30 GiB", "31.1 minutes on 32 vCPUs, with 29 GiB"]}], "warnings_in_those_runs": {"correlation_precision": "With these settings, the correlated method runs partly below double precision."}, "structures": {"about": "r²SCAN's places in the smaller cell, in Å, of the atoms near the change, at the minimum and then at the saddle, where like atoms are paired by nearness. The saddle needn't lie beside the minimum, so the arrows needn't show a single hop, and an atom's periodic image may be nearer to the guest than the place that is shown. A star marks CCSD(T)'s region.", "unit_cell_ang": [[5.368, 0.0, 0.0], [-2.684, 4.649, 0.0], [0.0, 0.0, 13.11]], "supercell_ang": [[5.368, 3.099, 8.74], [-5.368, 3.099, 8.74], [0.0, -6.198, 8.74]], "atoms": ["B* 0.00 0.00 0.00 → -0.56 0.02 0.27", "O* -2.68 0.92 0.66 → -1.88 0.68 0.36", "O* 0.00 1.11 0.78 → 0.29 0.81 1.01", "O* -0.87 -1.00 0.34 → -0.82 -1.33 0.54", "O* 0.87 -0.01 -1.05 → 0.75 0.00 -1.18", "Al* -1.44 0.17 1.88 → -1.41 0.16 2.16", "Al* -4.04 1.68 -0.45 → -4.11 1.72 -0.56", "Al* 1.43 1.83 -0.46 → 1.38 1.67 -0.46", "La* -1.66 0.20 -1.88 → -1.56 0.16 -2.01", "La* 1.65 -1.71 0.82 → 1.60 -1.56 0.72", "La -1.39 3.28 0.62 → -1.31 3.26 0.65", "La -4.07 1.67 2.82 → -4.13 1.70 2.88", "O -2.68 -0.88 2.64 → -2.84 -0.73 2.59", "O -1.52 1.58 3.01 → -1.62 1.70 2.94", "O -3.98 3.28 0.55 → -3.79 3.10 0.65", "O -5.37 0.99 0.69 → -5.12 0.85 0.74", "O -2.72 2.38 -1.64 → -2.80 2.40 -1.71", "O -4.11 0.07 -1.50 → -4.10 0.13 -1.56", "La -4.08 -1.43 0.62 → -4.06 -1.48 0.59", "O -0.01 -0.66 2.80 → -0.18 -0.65 3.12", "O 0.01 2.43 -1.55 → -0.12 2.45 -1.38", "O 2.66 0.93 0.65 → 2.86 0.85 0.45", "O 0.00 -2.48 -1.74 → -0.07 -2.44 -1.78", "Al -1.30 -3.03 -0.55 → -1.30 -3.02 -0.53"]}, "run_times": ["r²SCAN single point, in the DFT code, 2 runs (81 atoms): 10 to 12 s each on 16 vCPUs (AMD EPYC).", "HSE06 single point, in the DFT code, 2 runs (81 atoms): 39 to 47 s each on 16 vCPUs (AMD EPYC).", "RPA+ single point on r²SCAN's orbitals, in the DFT code, 2 runs (81 atoms): 722 to 768 s each on 32 vCPUs (AMD EPYC).", "RPA+ single point on HSE06's orbitals, in the DFT code, 2 runs (81 atoms): 883 to 894 s each on 32 vCPUs (AMD EPYC).", "CCSD(T) within RPA+ single point on HSE06's orbitals, in the DFT code, 2 runs (81 atoms): 1,867 to 1,984 s each on 32 vCPUs (AMD EPYC)."]}